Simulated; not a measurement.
{"formula": "HfVSi2O7", "space_group": "C2", "property": "orbital make-up of the electronic states", "method": {"name": "r²SCAN+U (U = 1 eV on V), with Löwdin's projections of the states", "program": "our DFT code", "known_error": "In our tests on eleven compounds of Cr to Ni, VASP's U, which acts on other orbitals than our DFT code's, gave the d states 1 to 9 points more of the valence edge, in one made the lowest empty state another band's, and moved the d states' centre up by up to 0.4 eV and the anion's p down by up to 0.6 in the five where those were compared, while another choice of orbitals often changes a share by 10 to 60% of itself."}, "notes": ["Our DFT code projects the states on free atoms' orbitals, made orthogonal by Löwdin's method, and our own script averages over energy, so counts and shares are approximate.", "A shell's centre is the mean energy of the middle 80% of its filled states, over all its element's atoms, and its marks are the means around their 10% and 90% points. Its count includes its share of the bonds, so a formally empty shell has one too.", "What a shell has below the lowest energy that is counted, as in the 2s bands of N, O and F, is left out, so its count can be short.", "Energies are from the valence-band top, and states are counted down to −12 eV. A shell may have gaps between its marks, so its centre is a mean and needn't be a level. Weight in a distant band can pull a mark far out, and the centre too.", "The U lowers the filled states of the shell that it acts on and raises the empty ones, so these figures depend on its size.", "The shares of the highest filled and the lowest empty state are means over any states that are degenerate with them. Those within 0.3 eV can differ, since a flatter band nearby can outweigh that state.", "The rest of the states lies in shells that aren't named, such as most elements' outer s, or in no orbital, as between the atoms. At the lowest empty state it is so large that the named shells are a poor description. Most metals' empty p shells aren't projected on, so their neighbours' counts and shares take in part of that weight.", "These states are calculated without spin–orbit coupling, which would split Hf 5d.", "The remaining notes are on the crystal's structure and ground state.", "In our tests on oxides, the gap in r²SCAN with a U missed measured ones by 0.5 eV on average, and was about as often too wide as too narrow.", "r²SCAN+U can choose the wrong magnetic order, or give one to a crystal that really has none."], "values": {"filled_shells": {"Hf 5d": {"electrons_per_atom": 1.6, "centre_eV": -6.42, "lower_mark_eV": -8.4, "upper_mark_eV": -4.1}, "V 3d": {"electrons_per_atom": 3.4, "centre_eV": -0.72, "lower_mark_eV": -5.5, "upper_mark_eV": 0.0}, "Si 3p": {"electrons_per_atom": 0.9, "centre_eV": -7.24, "lower_mark_eV": -9.1, "upper_mark_eV": -5.1}, "O 2p": {"electrons_per_atom": 5.1, "centre_eV": -5.51, "lower_mark_eV": -8.4, "upper_mark_eV": -3.6}}, "shares_within_0.3_eV_of_the_valence_band_top_percent": {"V 3d": 89, "O 2p": 8, "Hf 5d": 1, "the rest": 2}, "shares_within_0.3_eV_of_the_conduction_band_bottom_percent": {"Hf 5d": 57, "O 2p": 9, "Si 3p": 4, "V 3d": 2, "the rest": 28}, "shares_of_the_highest_filled_state_percent": {"V 3d": 88, "O 2p": 9, "the rest": 2}, "shares_of_the_lowest_empty_state_percent": {"Hf 5d": 39, "O 2p": 6, "Si 3p": 4, "V 3d": 1, "the rest": 49}}, "structure": {"cell": {"a": 6.549, "b": 8.505, "c": 4.71, "beta": 102.14}, "sites": [["Hf", "2a", 0, 0, 0], ["V", "2a", 0, 0.3754, 0], ["Si", "4c", 0.2219, 0.6847, 0.4091], ["O", "2b", 0, 0.6733, 0.5], ["O", "4c", 0.1119, 0.1847, 0.2809], ["O", "4c", 0.2226, 0.8441, 0.2149], ["O", "4c", 0.2504, 0.0303, 0.7838]], "relaxed_in": "r²SCAN+U (U = 1 eV on V)", "starting_structure": "a calculated one from the Open Quantum Materials Database"}, "ground_state": {"method": "r²SCAN+U", "program": "our DFT code", "energy_above_hull_meV_per_atom": 48, "magnetic_order": "antiferromagnetic"}, "run_times": {"this_property": ["Our DFT code, r²SCAN+U single point with density of states (22 atoms, 80 k-points, 810-point k-mesh for the density of states, spin-polarised): 97 s on 16 vCPUs (AMD EPYC)."]}}